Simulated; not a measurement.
{"formula": "HfRu4Sn3", "space_group": "I4/mmm", "property": "band gap", "method": {"name": "HSE06, without phonons or spin–orbit coupling, but for the values that name the coupling", "program": "dft", "known_error": "In our tests HSE06 closed several narrow gaps, of up to 0.3 eV, and an optical one of 0.75 eV. A zero can also be false where the real crystal has a lower symmetry."}, "structure": {"cell": {"a": 4.528, "c": 12.805}, "sites": [["Hf", "2a", 0, 0, 0], ["Ru", "8g", 0, 0.5, 0.1265], ["Sn", "2b", 0, 0, 0.5], ["Sn", "4e", 0, 0, 0.2484]], "relaxed_in": "r²SCAN", "starting_structure": "a calculated one from the Alexandria database"}, "values": {"band_gap_eV": 0.0, "band_gap_with_spin_orbit_eV": 0.0}, "ground_state": {"method": "r²SCAN", "program": "dft", "energy_above_hull_meV_per_atom": 41, "band_gap_eV": 0.0, "band_gap_with_spin_orbit_eV": 0.0, "magnetic_order": "none"}, "notes_on_the_results": {"notes": ["The valence and conduction bands overlap, by at least 0.45 eV.", "When HSE06 is made self-consistent with spin–orbit coupling, any gap is still under 0.05 eV."]}, "run_times": {"this_property": ["HSE06 single point with band energies (8 atoms, 147 k-points, bands at 9 k-points): 27 s on 16 vCPUs (AMD EPYC).", "HSE06+SOC single point with band energies (8 atoms, 147 k-points, bands at 4 k-points): 97 s on 32 vCPUs (AMD EPYC).", "Together these used 59 vCPU-minutes."]}}